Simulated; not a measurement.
{"formula": "Cr3CAs", "space_group": "Cmcm", "property": "magnetic ground state among collinear orders", "method": {"name": "r²SCAN", "program": "dft", "known_error": "On metals of V to Ni other than oxides and halides in our tests, it told rightly whether a magnet has a net moment or is an antiferromagnet in 82 of 96, made strong magnets' net moments 14% too large on average, and gave moments to 13 of 22 that have no magnetic order. Its competing phases and elements may have used one too. Put on one zero, their energies agreed within 0.13 meV per atom in nine of ten, but about one magnetic run in fifty ended in another state."}, "notes": ["The moments are spins alone, and a site's is that within a sphere whose radius is about 0.4 of its atom's shortest bond.", "A label such as Cr1 counts that element's sites, in the structure's order.", "The polarisation is averaged over about 0.1 eV.", "Moments that are too large can reverse the polarisation's sign, as they do in iron.", "r²SCAN puts the magnetic metals Cr, Fe and Co too low in energy beside many of their compounds, so one that has been made can seem unstable, most of all where that element is among its competing phases.", "In our tests r²SCAN made most magnetic metals' net moments too large, a few by over half. A weak moment can be several times too large, and even a large one may not be real.", "r²SCAN's large moments on Cr made several metals' volumes over 5% too large in our tests."], "caution": "Some of these results are doubtful; see the notes after them.", "structure": {"cell": {"a": 3.228, "b": 10.407, "c": 7.49}, "sites": [["Cr", "4c", 0, 0.0579, 0.25], ["Cr", "8f", 0, 0.3804, 0.0621], ["C", "4a", 0, 0, 0], ["As", "4c", 0, 0.7413, 0.25]], "relaxed_in": "r²SCAN", "starting_structure": "a calculated one from the Materials Project"}, "values": {"magnetic_order": "ferrimagnetic", "kind_of_order_is_decided_in_this_method": true, "net_moment_μB_per_formula_unit": 2.98, "magnetisation_T": 0.55, "site_moments_μB": {"Cr1": 2.11, "Cr2": [2.53, -2.13], "C": -0.14, "As": -0.05}, "spin_polarisation_at_fermi_level_percent": 79, "list_of_orders": [{"order": "the ground state's order (spins opposed in all of the Cr2–Cr2 pairs at 2.66 Å, all at 2.82 Å, half of the Cr1–Cr2 pairs at 2.83 Å, none of the Cr1–Cr1 pairs at 3.23 Å and none at 3.93 Å)", "energy_meV_per_magnetic_atom": -214}, {"order": "spins opposed in all of the Cr2–Cr2 pairs at 2.66 Å, all at 2.82 Å, half of the Cr1–Cr2 pairs at 2.83 Å, none of the Cr1–Cr1 pairs at 3.23 Å and all at 3.93 Å", "energy_meV_per_magnetic_atom": -180}, {"order": "spins opposed in all of the Cr2–Cr2 pairs at 2.66 Å, none at 2.82 Å, none of the Cr1–Cr2 pairs at 2.83 Å, none of the Cr1–Cr1 pairs at 3.23 Å and all at 3.93 Å", "energy_meV_per_magnetic_atom": -167}, {"order": "parallel spins", "energy_meV_per_magnetic_atom": 0}]}, "ground_state": {"method": "r²SCAN", "program": "dft", "energy_above_hull_meV_per_atom": 57}, "notes_on_the_results": {"notes": ["By their coarse meshes of k-points, the list's energies can be several meV off.", "Spins are opposed in all of the Cr2–Cr2 pairs at 2.66 Å and in all at 2.82 Å.", "This is the lowest state found from 47 collinear starts. The list's distances and energies, per Cr, are from rougher runs with fewer k-points, on one structure close to the final one. With the two compared states relaxed and with the full k-points, this state lies 149 meV per Cr below parallel spins. The list leaves out further states, from −147 up.", "In its magnetic order, a distortion shifts atoms by up to 0.03 Å, which is averaged out in the structure that is given.", "It isn't a half-metal: the minority spin has a gap of 0.42 eV, but the Fermi level lies 0.05 eV above it."]}}